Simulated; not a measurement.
{"formula": "Hf4CoP", "space_group": "P4/mcc", "property": "surface energy and work function", "of": {"face": "(0 0 1)", "terminations": ["4 Hf, with CoP at 1.34 Å beneath it as cut", "CoP, with 4 Hf at 1.34 Å beneath it as cut"]}, "method": {"name": "r²SCAN on a slab", "program": "dft", "known_error": "In our r²SCAN tests, work functions were 0.2 eV too low on average and up to 0.7 (37 faces of 16 crystals), and five elements' mean surface energies within 21% of measurement; compounds' are untested."}, "notes": ["The slab has no spin, so any moment that Co would take up at the face is left out.", "The surface stress is rough: in our test on one face of a metal, it went from 0.8 to 1.9 N/m with the mesh and the thickness.", "The slab's two sides differ, so its energy and stress are their means, and any pair of numbers is in the order of the terminations.", "The slab is bare and stoichiometric. A learned potential (PET-OMat) chose its cut and starting positions, from which r²SCAN relaxed it, with its middle held. A reconstruction may have been missed, and no other thickness was tried.", "The values leave out spin–orbit coupling.", "The remaining notes are on the crystal's structure and ground state.", "r²SCAN puts the magnetic metals Cr, Fe and Co too low in energy beside many of their compounds, so one that has been made can seem unstable, most of all where that element is among its competing phases."], "values": {"mean_surface_energy_J_per_m2": 2.03, "work_function_eV": [3.96, 4.08], "mean_tensile_surface_stress_averaged_over_directions_N_per_m": 1.0, "outer_atoms_move_out_from_slab_middle_A": [{"Hf": -0.13}, {"Co": -0.2, "P": -0.31}]}, "structure": {"cell": {"a": 6.318, "c": 5.356}, "sites": [["Hf", "8m", 0.1577, 0.3296, 0], ["Co", "2a", 0, 0, 0.25], ["P", "2c", 0.5, 0.5, 0.25]], "relaxed_in": "r²SCAN", "starting_structure": "a calculated one from the Materials Project", "slab": {"atoms": 24, "thickness_A": 10.7, "surface_cell": {"a": 6.32, "b": 6.32, "gamma": 90.0}}}, "ground_state": {"method": "r²SCAN", "program": "dft", "energy_above_hull_meV_per_atom": 101, "magnetic_order": "none"}, "notes_on_the_results": {"notes": ["The cut breaks 30.1 Hf–Hf (3.09 to 3.44 Å), 10.0 Hf–Co (2.67 Å), 10.0 Hf–P (2.76 Å), 2.5 Co–Co (2.68 Å) and 2.5 P–P (2.68 Å) bonds per nm², for the two new faces together.", "Another cut of this face gives 2.0 J/m²."]}, "run_times": {"this_property": ["The learned potential PET-OMat, first guess at the structure, which DFT may not use (12 atoms): 10 s on 4 vCPUs (AMD EPYC).", "The learned potential PET-OMat, screening and relaxations of candidate slabs, 3 runs (at most 112 atoms): from 52 s (1 face) to 3.7 min (13 faces) on 16 vCPUs (AMD EPYC), summing to 5.8 min.", "r²SCAN relaxation in a fixed cell, 5 runs (cell with vacuum): from 59 s (24 atoms, 36 k-points, 6 steps) to 2.7 min (48 atoms, 18 k-points, 7 steps) on 16 vCPUs, summing to 7.9 min.", "r²SCAN single point, 10 runs: from 18 s (12 atoms, 1,053 k-points) to 2.7 min (48 atoms, 55 k-points, cell with vacuum) on 16 vCPUs, summing to 12 min.", "Together these used 7.0 vCPU-hours.", "These runs were for 5 cuts of its faces together."]}}